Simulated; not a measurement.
{"formula": "InN", "space_group": "F-43m", "property": "band gap", "method": {"name": "HSE06, without phonons or spin–orbit coupling, but for the values that name the coupling", "program": "dft"}, "notes": ["The change that spin–orbit coupling makes to the gap is from HSE06 made self-consistent with it."], "caution": "The crystal's structure or ground state is in some doubt; see the notes after the results.", "structure": {"cell": {"a": 4.999}, "sites": [["In", "4a", 0, 0, 0], ["N", "4c", 0.25, 0.25, 0.25]], "relaxed_in": "r²SCAN", "starting_structure": "a calculated one from the Open Quantum Materials Database"}, "values": {"band_gap_eV": 0.47, "gap_type": "direct", "valence_top_at": "Γ", "conduction_bottom_at": "Γ", "least_direct_gap_eV": 0.47, "band_gap_with_spin_orbit_eV": 0.46, "least_direct_gap_with_spin_orbit_eV": 0.46}, "measured": ["Measured: band gap 0.61 eV (zincblende, direct)."], "ground_state": {"method": "r²SCAN", "program": "dft", "energy_above_hull_meV_per_atom": 13, "band_gap_eV": 0.0, "magnetic_order": "none"}, "notes_on_the_results": {"notes": ["The remaining notes are on the crystal's structure and ground state.", "The crystal lies 13 meV per atom above another structure of this formula, a measured one (COD 1010169) in space group P6_3mc.", "The ground state's bands, in r²SCAN, touch or overlap only slightly, and that functional can close a real gap."], "on_the_method": {"known_error": "In our tests on 27 semiconductors to which it gave under 1 eV, HSE06 missed the measured gap by 0.2 eV on average."}}, "run_times": {"this_property": ["HSE06 single point (2 atoms, 8×8×8 k-mesh): 4 s on 16 vCPUs (Intel Xeon).", "HSE06 single point with band energies (2 atoms, 8×8×8 k-mesh, bands at 2 k-points): 5 s on 16 vCPUs (Intel Xeon).", "r²SCAN+SOC single point with band energies (2 atoms, 10×10×10 k-mesh, with a search for the band edges): 5 s on 4 vCPUs (AMD EPYC).", "HSE06+SOC single point (2 atoms, 8×8×8 k-mesh): 20 s on 16 vCPUs (AMD EPYC).", "HSE06+SOC single point with band energies (2 atoms, 8×8×8 k-mesh, bands at 2 k-points): 43 s on 16 vCPUs (AMD EPYC).", "Together these used 20 vCPU-minutes."]}}